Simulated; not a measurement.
{"formula": "Ac6AsP5", "space_group": "C2/m", "property": "orbital make-up of the electronic states", "method": {"name": "r²SCAN+rVV10, with Löwdin's projections of the states", "program": "our DFT code", "known_error": "In our tests on 61 crystals, our DFT code and VASP agreed within 0.05 eV on a centre and 1 point on a share nine times in ten, but another choice of orbitals often changes a share by 10 to 60% of itself, and typically moves a centre by 0.1 eV, or by 0.3 for an early metal's d and 0.7 for a metal's p."}, "notes": ["Our DFT code projects the states on free atoms' orbitals, made orthogonal by Löwdin's method, and our own script averages over energy, so counts and shares are approximate.", "A shell's centre is the mean energy of the middle 80% of its filled states, over all its element's atoms, and its marks are the means around their 10% and 90% points. Its count includes its share of the bonds, so a formally empty shell has one too.", "Energies are from the valence-band top, and states are counted down to −12 eV, or −17 for Ac 6d, As 4s, As 4p and P 3p. A shell may have gaps between its marks, so its centre is a mean and needn't be a level. Weight in a distant band can pull a mark far out, and the centre too.", "The shares of the highest filled and the lowest empty state are means over any states that are degenerate with them. Those within 0.3 eV can differ, since a flatter band nearby can outweigh that state.", "The rest of the states lies in shells that aren't named, such as most elements' outer s, or in no orbital, as between the atoms. Most metals' empty p shells aren't projected on, so their neighbours' counts and shares take in part of that weight.", "The d shell of Ac is wide enough to take in part of the neighbours' states, so its weight in the filled states can be too high.", "The f shell of Ac is empty in the free atom, so its count is mixed in from other states, and its weight in the filled states depends much on the projection.", "r²SCAN puts the empty f levels of Ac too low, so their share of the lowest empty states can be too high.", "The values leave out spin–orbit coupling."], "caution": "The crystal's structure or ground state is in some doubt; see the notes after the results.", "values": {"filled_shells": {"Ac 6d": {"electrons_per_atom": 1.9, "centre_eV": null, "lower_mark_eV": null, "upper_mark_eV": -0.7}, "Ac 5f": {"electrons_per_atom": 0.4, "centre_eV": -2.16, "lower_mark_eV": -8.5, "upper_mark_eV": -0.4}, "As 4s": {"electrons_per_atom": 1.5, "centre_eV": -9.17, "lower_mark_eV": -10.7, "upper_mark_eV": -8.6}, "As 4p": {"electrons_per_atom": 3.8, "centre_eV": -1.2, "lower_mark_eV": -3.4, "upper_mark_eV": -0.4}, "P 3p": {"electrons_per_atom": 3.9, "centre_eV": -1.28, "lower_mark_eV": -3.1, "upper_mark_eV": -0.5}}, "shares_within_0.3_eV_of_the_valence_band_top_percent": {"P 3p": 56, "As 4p": 16, "Ac 5f": 14, "Ac 6d": 10, "the rest": 3}, "shares_within_0.3_eV_of_the_conduction_band_bottom_percent": {"Ac 6d": 85, "P 3p": 8, "Ac 5f": 4, "As 4p": 2, "the rest": 2}, "shares_of_the_highest_filled_state_percent": {"P 3p": 61, "Ac 5f": 21, "As 4p": 16, "the rest": 2}, "shares_of_the_lowest_empty_state_percent": {"Ac 6d": 98, "the rest": 2}}, "structure": {"cell": {"a": 7.729, "b": 13.388, "c": 7.73, "beta": 109.48}, "sites": [["Ac", "4i", 0.2525, 0, 0.748], ["Ac", "8j", 0.2479, 0.3317, 0.7486], ["As", "2a", 0, 0, 0], ["P", "2d", 0, 0.5, 0.5], ["P", "4g", 0, 0.3333, 0], ["P", "4h", 0, 0.1662, 0.5]], "relaxed_in": "r²SCAN+rVV10", "starting_structure": "a calculated one from the Alexandria database"}, "ground_state": {"method": "r²SCAN+rVV10", "program": "our DFT code", "energy_above_hull_meV_per_atom": 1, "magnetic_order": "none"}, "notes_on_the_results": {"notes": ["Part of Ac 6d lies far down, among the s bands, which pull its lower mark down to −9.2 eV, and can pull its centre too, which comes out at −2.40 eV, so neither is given as a value.", "The remaining notes are on the crystal's structure and ground state.", "In r²SCAN+rVV10, a gap as narrow as this crystal's is often half the real one, or less."]}, "run_times": {"this_property": ["Our DFT code, r²SCAN+rVV10 single point with density of states (12 atoms, 100 k-points, 648-point k-mesh for the density of states): 82 s on 16 vCPUs (Intel Xeon)."]}}